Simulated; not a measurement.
{"formula": "CaCoP2O7", "space_group": "P-1", "property": "altermagnetism and spin splitting", "method": {"name": "r²SCAN+U (U = 2.3 eV on Co)", "program": "dft", "known_error": "Its classing of a given order agreed with a second analysis for all 137 antiferromagnets in our tests, so it is as sure as the calculated order and structure."}, "notes": ["The remaining notes are on the crystal's structure and ground state.", "In our tests on oxides, the gap in r²SCAN with a U missed measured ones by 0.5 eV on average, and was about as often too wide as too narrow.", "r²SCAN+U can choose the wrong magnetic order, or give one to a crystal that really has none."], "caution": "The crystal's structure or ground state is in some doubt; see the notes after the results.", "values": {"is_altermagnet": false, "largest_spin_moment_within_a_sphere_μB": 2.66}, "structure": {"cell": {"a": 6.564, "b": 6.544, "c": 6.463, "alpha": 96.83, "beta": 87.56, "gamma": 114.02}, "sites": [["Ca", "2i", 0.1915, 0.2367, 0.3695], ["Co", "2i", 0.225, 0.6, 0.8505], ["P", "2i", 0.2544, 0.7334, 0.3585], ["P", "2i", 0.3251, 0.1383, 0.873], ["O", "2i", 0.1326, 0.5526, 0.1777], ["O", "2i", 0.1383, 0.8821, 0.4383], ["O", "2i", 0.1508, 0.8992, 0.8786], ["O", "2i", 0.2565, 0.2929, 0.7643], ["O", "2i", 0.3026, 0.6132, 0.5267], ["O", "2i", 0.4328, 0.2485, 0.0856], ["O", "2i", 0.4821, 0.8991, 0.2699]], "relaxed_in": "r²SCAN+U (U = 2.3 eV on Co)", "starting_structure": "a calculated one from the Materials Project"}, "ground_state": {"method": "r²SCAN+U", "program": "dft", "energy_above_hull_meV_per_atom": 5, "magnetic_order": "antiferromagnetic"}, "notes_on_the_results": {"notes": ["In the calculated order, spins are parallel out to 4.85 Å, and opposed in all of the Co–Co pairs at 5.19 Å and in all at 5.25 Å. The real crystal's pattern can be another.", "It isn't an altermagnet, since a translation takes one spin's atoms to the other's, which makes the two spins' bands the same at every k-point. None of the orders that were searched is one.", "The remaining notes are on the crystal's structure and ground state.", "The crystal's relaxation moved far from the starting structure.", "The crystal lies 5 meV per atom above another structure of this formula, one built by analogy with a form of CaCuP₂O₇, in space group P2_1/c."]}}